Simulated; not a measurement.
{"formula": "NpPd3", "space_group": "Pm-3m", "property": "altermagnetism and spin splitting", "method": {"name": "r²SCAN", "program": "dft", "known_error": "Its classing of a given order agreed with a second analysis for all 137 antiferromagnets in our tests, so it is as sure as the calculated order and structure."}, "notes": ["These values belong to the calculated collinear order, which may well not be the real one, and another order would have others.", "In the calculated order, spins are opposed in all of the Np–Np pairs at 4.13 Å and in none at 5.84 Å. The real crystal's pattern can be another.", "The values leave out spin–orbit coupling.", "The remaining notes are on the crystal's structure and ground state.", "A partly filled 5f shell has several states in r²SCAN, and a calculation can end in one that is up to 0.1 eV per atom above the lowest, with another gap and another ranking of the magnetic orders. In our tests, r²SCAN's volumes for metals with moments on uranium, plutonium or americium ran from 6% too small to 15% too large.", "The moments on neptunium are the spins alone, without the orbital moment, which opposes the spin and is usually as large or larger. The real moments on neptunium, and their order, may be quite different, and in many such metals they vanish.", "DFT can miss strong correlation in the 5f bands of neptunium, so the real states at the Fermi level may be quite different.", "r²SCAN can give a metal moments that are too large, or that the real one lacks, and can choose the wrong order."], "caution": "The crystal's structure or ground state is in some doubt; see the notes after the results.", "structure": {"cell": {"a": 4.126}, "sites": [["Np", "1a", 0, 0, 0], ["Pd", "3c", 0, 0.5, 0.5]], "relaxed_in": "r²SCAN", "starting_structure": "a measured one from the Crystallography Open Database"}, "values": {"is_altermagnet": false, "largest_spin_moment_within_a_sphere_μB": 3.23}, "measured": ["Measured: ordered moment 2 μB (AuCu3 type, for Np, neutron diffraction or Mössbauer).", "Measured: ordered moment 2 μB (for Np, give or take 0.1, below 45 K, by neutron diffraction, on a quenched sample).", "Measured: ordered moment 2 μB (for Np, 4.2 K)."], "ground_state": {"method": "r²SCAN", "program": "dft", "energy_above_hull_meV_per_atom": 0, "magnetic_order": "antiferromagnetic"}, "notes_on_the_results": {"notes": ["It isn't an altermagnet, since a translation takes one spin's atoms to the other's, which makes the two spins' bands the same at every k-point. None of the orders that were searched is one.", "The remaining notes are on the crystal's structure and ground state.", "Spin–orbit coupling takes the ground state's density of states at the Fermi level from 0.41 to 1.03 per eV per atom. So large a change may come from a sharp peak, and is then unreliable."]}}